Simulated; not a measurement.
{"formula": "Cs2K4Cu2O5", "space_group": "C2/m", "property": "effective masses", "method": {"name": "r²SCAN without spin–orbit coupling or phonons, as the bare bands' conductivity masses, averaged over each edge's carriers at 300 K", "program": "The DFT code and BoltzTraP2 26.3.1"}, "notes": ["A carrier's mass is the harmonic mean over directions.", "The distance to the next band is the least at one k-point, among the states within 0.1 eV of the edge.", "The moments are held in their order, which a real crystal may have lost at 300 K. Another order, even of nearly the same energy, can halve or double a heavy mass.", "Values are capped at 50 mₑ. A heavier mass is only rough, and the interpolation's noise can make it far too light.", "Coordinates of k are in the reciprocal axes of the conventional cell.", "The remaining notes are on the crystal's structure and ground state.", "r²SCAN binds monovalent Cu in oxides too weakly against divalent Cu and the metal, by about 0.1 eV for each Cu atom in our test against measurement. So it makes Cu₂O unstable against CuO and Cu, though the real one is stable.", "r²SCAN can choose the wrong magnetic order, or give one to a crystal that really has none."], "caution": "Some of these results are doubtful; see the notes after them.", "structure": {"cell": {"a": 6.887, "b": 11.491, "c": 6.76, "beta": 92.14}, "sites": [["Cs", "4i", 0.3223, 0, 0.7135], ["K", "4g", 0, 0.2298, 0], ["K", "4h", 0, 0.2273, 0.5], ["Cu", "4i", 0.2013, 0, 0.2026], ["O", "2a", 0, 0, 0], ["O", "8j", 0.2251, 0.3512, 0.7371]], "relaxed_in": "r²SCAN", "starting_structure": "a calculated one from the Open Quantum Materials Database"}, "values": {"electron_mass_mₑ": 15, "electron_masses_by_direction_mₑ": {"along [101]": 5.3, "along b": "over 50", "along [10−1]": "over 50"}, "electron_density_of_states_mass_mₑ": 16, "effective_density_of_conduction_states_at_300_K_per_cm3": 1.6e+21, "conduction_bottom_at": "zone-boundary point k = (0, 0, 0.5)", "distance_to_the_next_conduction_band_of_its_spin_eV": 1.27, "hole_mass_mₑ": 14, "hole_masses_by_direction_mₑ": {"along b": 10, "at 17° from the normal to the bc plane": 11, "at 17° from c": 26}, "hole_density_of_states_mass_mₑ": 16, "effective_density_of_valence_states_at_300_K_per_cm3": 1.7e+21, "valence_top_at": "near k = (0.25, 0, 0.29)", "distance_to_the_next_valence_band_of_its_spin_eV": 0.3}, "ground_state": {"method": "r²SCAN", "program": "dft", "energy_above_hull_meV_per_atom": 22, "magnetic_order": "antiferromagnetic"}, "notes_on_the_results": {"notes": ["The conduction band comes within 0.02 eV of its bottom at a point near k = (0.25, 0, 0.29) too.", "Electrons, whose edge lies at the zone-boundary point k = (0, 0, 0.5): 5.34 mₑ along [101], 64 along b and 360 along [10−1], with a harmonic mean of 14.6. Their band comes within 0.02 eV of that edge at a point near k = (0.25, 0, 0.29), where the gap counts as direct. Their density-of-states mass, with all bands and valleys, is 15.9 mₑ. At the edge's own wavevector, the next band of its spin lies 2.27 eV higher. Among the states within 0.1 eV of the edge, that vertical distance falls to about 1.27 eV.", "HSE06 puts the conduction bottom at Γ, so the electrons' masses may differ from these.", "HSE06 puts the valence top near k = (0.31, 0, 0.32), so the holes' masses may differ from these.", "The gap of these bands, 0.78 eV, is well under HSE06's, 2.80, but HSE06 can overstate the gaps of such compounds, so either may be the nearer.", "The remaining notes are on the crystal's structure and ground state.", "Against the structure on which the magnetic orders were first compared, the lowest one's relaxation strains the crystal by up to 1.2% and shifts atoms by up to 0.11 Å.", "Without a U, the gap in r²SCAN of a compound with moments on an open d shell can be several times too narrow."], "on_the_method": {"known_error": "We have no test on magnets or on bands as narrow as its electrons' and holes', whose masses depend strongly on the functional, and whose real carriers often hop as small polarons."}}, "run_times": {"this_property": ["r²SCAN single point with band energies, 5 runs (13 atoms, 144 k-points, spin-polarised): from 26 s (bands at 63 k-points) to 2.3 min (bands at 320 k-points) on 16 vCPUs (Intel Xeon), summing to 6.8 min.", "BoltzTraP2, band interpolation and Boltzmann transport (13 atoms, 8 bands, 319 irreducible k-points): 5 s on 4 vCPUs (AMD EPYC).", "Together these used 1.8 vCPU-hours."]}}